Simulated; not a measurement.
{"formula": "Ba3V4O13", "space_group": "C2/c", "property": "refractive index and optical absorption", "method": {"name": "r²SCAN by independent particles, moved to HSE06's gap, without excitons, local fields, phonons or spin–orbit coupling", "program": "dft", "known_error": "In our tests on 54 crystals with direct gaps over 1.2 eV, it missed the refractive index measured below the gap by 3% on average, while Abbe numbers were about a quarter too high, and absorption near the edge was often only half the measured."}, "notes": ["The onsets share the error of HSE06's gap. In our tests on 35 oxides of early transition metals to which it gave over 4 eV, HSE06's gap was always wider than the measured one, mostly an edge of absorption, by 1.0 eV on average.", "Coordinates of k are in the reciprocal axes of the conventional cell.", "The remaining notes are on the crystal's structure and ground state.", "In our tests on thirteen oxides of pentavalent V, the gap in r²SCAN was from 13% narrower than the measured one to 30% wider, and more often wider."], "structure": {"cell": {"a": 15.964, "b": 8.874, "c": 10.247, "beta": 111.58}, "sites": [["Ba", "4e", 0, 0.0998, 0.25], ["Ba", "8f", 0.2029, 0.1713, 0.6899], ["V", "8f", 0.0904, 0.1931, -0.0018], ["V", "8f", 0.1108, 0.4767, 0.3647], ["O", "4e", 0, 0.4227, 0.25], ["O", "8f", 0.0198, 0.1584, 0.5459], ["O", "8f", 0.1105, 0.3937, -0.0062], ["O", "8f", 0.1298, 0.0963, 0.8914], ["O", "8f", 0.1438, 0.138, 0.1659], ["O", "8f", 0.1619, 0.3184, 0.4356], ["O", "8f", 0.1669, 0.4516, 0.7729]], "relaxed_in": "r²SCAN", "starting_structure": "a measured one from the Crystallography Open Database"}, "values": {"refractive_index_at_long_wavelengths": 1.91, "electronic_permittivity": 3.63, "refractive_index_at_589_nm": 1.95, "refractive_index_at_589_nm_by_polarisation": {"at 47° from c": 1.93, "along b": 1.94, "at 26° from a": 1.99}, "birefringence_at_long_wavelengths": 0.057, "birefringence_at_589_nm": 0.062, "abbe_number": 27, "onset_of_direct_absorption_at_1_per_μm_eV": 4.62, "onset_above_band_gap_eV": 0.05, "onset_of_direct_absorption_at_10_per_μm_eV": 5.08, "direct_absorption_at_589_nm_per_μm": 0, "efficiency_of_an_ideal_solar_cell_0.5_μm_thick_by_direct_absorption_percent": 0.0}, "ground_state": {"method": "r²SCAN", "program": "dft", "energy_above_hull_meV_per_atom": 2, "magnetic_order": "none"}, "notes_on_the_results": {"notes": ["Every transition is moved up by 1.19 eV, which makes the least direct gap 4.62 eV, as in HSE06. The band gap in HSE06 is 4.57 eV, and without phonons nothing is absorbed between the two.", "The transition across r²SCAN's least direct gap, at the zone-boundary point k = (0.5, 0.5, −0.5), is weak: its Kane energy 2|p|²/m is 0.02 eV, as a mean over polarisations. Several states lie at each end, and the Kane energy is summed over those at one end. The first transition at that point whose mean Kane energy is 1 eV or more lies 1.03 eV higher.", "Some polarisation reaches 1 per μm at 4.62 eV, and at 4.81 eV all of them do, a spread of 0.19 eV.", "Up to 12 eV, the mean ε₂, smoothed, has peaks of 4.8 at 6.0 eV, 4.9 at 9.0 eV and 4.1 at 10.3 eV."]}, "run_times": {"this_property": ["HSE06 single point with band energies (40 atoms, 12 k-points, bands at 3 k-points): 2.9 min on 32 vCPUs (AMD EPYC).", "r²SCAN single point with independent-particle optics, 2 runs (40 atoms, 30 k-points): 22 s (1 k-point for the optics, 137 empty bands) and 16 min (206 empty bands) on 16 vCPUs (AMD EPYC).", "Together these used 5.8 vCPU-hours."]}}